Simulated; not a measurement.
{"formula": "YFe4In", "space_group": "F-43m", "property": "relaxed structure and formation energy", "method": {"name": "r²SCAN", "program": "dft", "known_error": "On magnetic metals in our tests, it missed measured formation enthalpies by 0.08 eV per atom and volumes by 2% on average. Its competing phases and elements may have used any of our builds. Put on one zero, their energies agreed within 0.13 meV per atom in nine of ten, but about one magnetic run in fifty ended in another state."}, "notes": ["A learned potential took the relaxation's first steps, and DFT finished it. No distortion of lower symmetry was looked for, except any that an order of spins or orbitals brings, so the crystal may be unstable against one.", "The hull is built from a list of measured and predicted phases of these elements, in the same method. Most of those were relaxed by a learned potential and then loosely by DFT, which in a few left the potential's cell as it was.", "In our tests the cohesive energies of 22 transition metals missed by 0.4 eV per atom on average, and a compound carries its elements' errors in proportion.", "The states at the Fermi level are averaged over about 0.1 eV.", "The formation energy is relative to hcp Y (ferromagnetic in r²SCAN, unlike the real metal; the moments lower that metal by about 40 meV per Y atom), ferromagnetic bcc Fe and tetragonal In.", "Our list of phases has no other structure of this formula, so none was compared.", "r²SCAN puts the magnetic metals Cr, Fe and Co too low in energy beside many of their compounds, so one that has been made can seem unstable, most of all where that element is among its competing phases. In our tests, the formation energies of CoSb, Co₂P, Zr₂Co, HfCo₂, FeGe, FeSi and Cr₃Si lay about 0.1 to 0.2 eV per atom above measured ones, but those of Pt's alloys with Cr or Fe (CrPt₃, FePt, FePt₃ and Fe₃Pt) lay about as far below.", "r²SCAN can give a metal moments that are too large, or that the real one lacks, and can choose the wrong order."], "values": {"formation_energy_eV_per_atom": -0.027, "energy_above_hull_meV_per_atom": 180, "cohesive_energy_eV_per_atom": 4.22, "band_gap_eV": 0.0, "states_at_fermi_level_per_eV_per_atom": 0.45, "unenhanced_sommerfeld_coefficient_mJ_per_K2_per_mol_of_atoms": 1.07, "density_g_per_cm3": 7.43, "volume_Å3_per_atom": 15.91, "magnetic_order": "ferromagnetic", "kind_of_order_is_decided_in_this_method": true, "net_moment_μB_per_formula_unit": 9.94, "dimensions_of_bonding": 3, "is_polar": false, "nearest_neighbours_Å": {"Fe–Fe": 2.56, "Fe–In": 3.01, "Y–Fe": 3.01}, "neighbours": {"Y": "12 Fe at 3.01 Å and 4 In at 3.14 Å", "Fe": "6 Fe (3 at 2.56 and 3 at 2.57 Å), 3 Y at 3.01 Å and 3 In at 3.01 Å [icosahedron]", "In": "12 Fe at 3.01 Å and 4 Y at 3.14 Å"}, "lowest_mixture_of_other_formulas": [{"formula": "Fe", "share_of_atoms": 0.667}, {"formula": "YIn", "space_group": "Cmcm", "share_of_atoms": 0.333, "formation_energy_eV_per_atom": -0.621, "structure_is_by_analogy": true}], "energy_above_that_mixture_meV_per_atom": 180}, "structure": {"cell": {"a": 7.255}, "sites": [["Y", "4a", 0, 0, 0], ["Fe", "16e", 0.6251, 0.6251, 0.6251], ["In", "4c", 0.25, 0.25, 0.25]], "relaxed_in": "r²SCAN", "before_relaxation": {"source": "a calculated one from the Alexandria database", "space_group": "F-43m", "cell": {"a": 7.157}, "sites": [["Y", "4a", 0, 0, 0], ["Fe", "16e", 0.6245, 0.6245, 0.6245], ["In", "4c", 0.25, 0.25, 0.25]]}}, "notes_on_the_results": {"notes": ["The YIn in the mixture lies 17 meV per atom below a measured form, which is in space group Pm-3m (COD 1539397)."]}, "run_times": {"relaxation_and_ground_state": ["The learned potential PET-OMat, first guess at the structure, which DFT may not use (6 atoms): 8 s on 4 vCPUs (AMD EPYC).", "r²SCAN single point, 2 runs (6 atoms, spin-polarised): 20 s (5×5×5 k-mesh) and 27 s (8×8×8 k-mesh, light settings) on 4 vCPUs (Intel Xeon).", "r²SCAN relaxation (6 atoms, 432 k-points, spin-polarised, 5 steps): 15 s on 4 vCPUs (AMD EPYC).", "r²SCAN relaxation, 3 runs (spin-polarised): from 11 s (12 atoms, 242 k-points, 6 steps) to 16 s (12 atoms, 192 k-points, 5 steps) on 16 vCPUs (AMD EPYC), summing to 40 s.", "r²SCAN single point, 8 runs: from 8 s (6 atoms, 8×8×8 k-mesh, light settings) to 46 s (12 atoms, 256 k-points, spin-polarised, light settings) on 4 vCPUs (Intel Xeon), summing to 4.0 min.", "r²SCAN single point, 2 runs (12 atoms, spin-polarised): 12 s (256 k-points, light settings) and 13 s (512 k-points) on 16 vCPUs (AMD EPYC).", "r²SCAN single point with band energies (6 atoms, 1,024 k-points, bands at 96 k-points, spin-polarised): 19 s on 4 vCPUs (AMD EPYC).", "Together these used 39 vCPU-minutes."]}}